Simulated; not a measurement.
{"formula": "CaIrZnSi2", "space_group": "I-4m2", "property": "orbital make-up of the electronic states", "method": {"name": "r²SCAN, with Löwdin's projections of the states", "program": "our DFT code", "known_error": "In our tests on 61 crystals, our DFT code and VASP agreed within 0.05 eV on a centre and 1 point on a share nine times in ten, but another choice of orbitals often changes a share by 10 to 60% of itself, and typically moves a centre by 0.1 eV, or by 0.3 for an early metal's d and 0.7 for a metal's p."}, "notes": ["Our DFT code projects the states on free atoms' orbitals, made orthogonal by Löwdin's method, and our own script averages over energy, so counts and shares are approximate.", "A shell's centre is the mean energy of the middle 80% of its filled states, over all its element's atoms, and its marks are the means around their 10% and 90% points. Its count includes its share of the bonds, so a formally empty shell has one too.", "In our tests against measurement (in arXiv:1505.05245 and arXiv:2007.11150), r²SCAN put the d states of Zn and Cd 1.6 to 3.2 eV too high.", "Energies are from the Fermi level, and states are counted down to −12 eV, or −17 for Zn 3d and Si 3p. A shell may have gaps between its marks, so its centre is a mean and needn't be a level. Weight in a distant band can pull a mark far out, and the centre too.", "Densities of states are of both spins, and are converged to about 5%, except beside narrow peaks and in dips. Those at the Fermi level are averaged over about 0.1 eV, so beside a steep edge they take in its tail.", "The rest of the states lies in shells that aren't named, such as most elements' outer s, or in no orbital, as between the atoms. Most metals' empty p shells aren't projected on, so their neighbours' counts and shares take in part of that weight.", "The empty d shell of Ca is projected on for the shares, and not for the counts.", "The d shell of Ca is wide enough to take in part of the neighbours' states, so its weight at the Fermi level can be too high.", "These states are calculated without spin–orbit coupling, which would split Ir 5d."], "values": {"filled_shells": {"Ir 5d": {"electrons_per_atom": 8.3, "centre_eV": -3.18, "lower_mark_eV": -5.4, "upper_mark_eV": -1.0}, "Zn 3d": {"electrons_per_atom": 9.9, "centre_eV": -7.96, "lower_mark_eV": -8.4, "upper_mark_eV": -7.3}, "Si 3p": {"electrons_per_atom": 3.4, "centre_eV": -3.79, "lower_mark_eV": -7.4, "upper_mark_eV": -0.8}}, "states_at_the_fermi_level_per_eV_per_atom": 0.49, "mean_states_per_eV_per_atom_in_ranges_from_the_fermi_level": {"−1.5 to 0 eV": 0.5, "−0.3 to 0 eV": 0.43, "0 to 0.3 eV": 0.48, "0 to 1.5 eV": 0.3}, "shares_at_the_fermi_level_percent": {"Ir 5d": 35, "Si 3p": 33, "Ca 3d": 17, "Zn 3d": 1, "the rest": 14}, "states_at_the_fermi_level_per_eV_per_atom_of_its_element": {"Ca 3d": 0.41, "Ir 5d": 0.85, "Zn 3d": 0.027, "Si 3p": 0.39}}, "structure": {"cell": {"a": 4.06, "c": 10.222}, "sites": [["Ca", "2a", 0, 0, 0], ["Ir", "2c", 0, 0.5, 0.25], ["Zn", "2d", 0, 0.5, 0.75], ["Si", "4e", 0, 0, 0.3824]], "relaxed_in": "r²SCAN", "starting_structure": "a calculated one from the Open Quantum Materials Database"}, "ground_state": {"method": "r²SCAN", "program": "our DFT code", "energy_above_hull_meV_per_atom": 90, "magnetic_order": "none"}, "notes_on_the_results": {"notes": ["Within 1.5 eV of the Fermi level the density of states, per eV and atom and averaged over about 0.1 eV, is highest (0.83) at −1.40 eV. It stays above half of that from −1.78 to −0.63 eV, which reaches beyond those 1.5 eV. Within 1.5 eV of the Fermi level it is lowest (0.19) at the upper end of that range."]}, "run_times": {"this_property": ["Our DFT code, r²SCAN single point with density of states, 2 runs (5 atoms, 10×10×10 k-mesh, 17×17×17 k-mesh for the density of states): 58 to 79 s each on 4 vCPUs (Intel Xeon).", "Of these, the runs added for the analysis of the shells (methods run: r²SCAN) used 5.3 vCPU-minutes.", "Of these, the runs added for the analysis of the Fermi level (methods run: r²SCAN) used 3.9 vCPU-minutes.", "A calculation may also rest on runs that weren't added for it."]}}